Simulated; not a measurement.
{"formula": "V6FeRu", "space_group": "Cmmm", "property": "magnetic ordering temperature, exchange couplings and magnons", "method": {"name": "r²SCAN linear response, with a classical Monte Carlo", "program": "The DFT code and UppASD 6.0.2"}, "notes": ["The spins are turned slightly, with all the electrons free to relax, and the energy is mapped on E = −Σ J e·e over pairs of unit vectors, so a positive J favours parallel spins.", "The model leaves out anisotropy, which can hold a collinear order against a small gain.", "The Curie–Weiss temperature is much rougher than an ordering temperature, and can have the wrong sign where couplings compete.", "A coupling's neighbours are the number of such pairs that an atom of its first site has, on average.", "An element's sites are numbered as they come in the structure.", "The remaining notes are on the crystal's structure and ground state.", "r²SCAN puts the magnetic metals Cr, Fe and Co too low in energy beside many of their compounds, so one that has been made can seem unstable, most of all where that element is among its competing phases.", "r²SCAN can give a metal moments that are too large, or that the real one lacks, and can choose the wrong order."], "caution": "Some of these results are doubtful; see the notes after them.", "structure": {"cell": {"a": 5.881, "b": 8.353, "c": 4.17}, "sites": [["V", "4e", 0.25, 0.25, 0], ["V", "4h", 0.2466, 0, 0.5], ["V", "4j", 0, 0.2479, 0.5], ["Fe", "2a", 0, 0, 0], ["Ru", "2b", 0.5, 0, 0]], "relaxed_in": "r²SCAN", "starting_structure": "a calculated one from the Alexandria database"}, "values": {"curie_temperature_K": null, "mean_field_temperature_K": null, "curie_weiss_temperature_K": -1020, "model_keeps_the_order": false, "magnon_bandwidth_meV": null, "mean_spins_with_what_they_induce_μB": {"V1": 0.36, "V2": 0.39, "V3": 0.38, "Fe": 1.07}, "chief_couplings": [{"pair": "V2–V3", "distance_Å": 2.53, "neighbours": 2, "spins": "opposed", "J_meV": -7.5}, {"pair": "V2–V3", "distance_Å": 2.58, "neighbours": 2, "spins": "opposed", "J_meV": -8.6}, {"pair": "V2–Fe", "distance_Å": 2.54, "neighbours": 2, "spins": "opposed", "J_meV": -25.2}, {"pair": "V1–V3", "distance_Å": 2.55, "neighbours": 4, "spins": "opposed", "J_meV": -7.9}, {"pair": "V1–Fe", "distance_Å": 2.55, "neighbours": 2, "spins": "opposed", "J_meV": -22.5}, {"pair": "V2–V2", "distance_Å": 2.9, "neighbours": 1, "spins": "parallel", "J_meV": -3.9}, {"pair": "V3–Fe", "distance_Å": 4.17, "neighbours": 4, "spins": "parallel", "J_meV": -3.1}, {"pair": "Fe–Fe", "distance_Å": 4.17, "neighbours": 2, "spins": "parallel", "J_meV": -17.9}]}, "ground_state": {"method": "r²SCAN", "program": "dft", "energy_above_hull_meV_per_atom": 28, "magnetic_order": "ferrimagnetic"}, "notes_on_the_results": {"notes": ["In this calculation it is a metal.", "All of one atom's couplings add up to: V1 +49.9, V2 +55.6, V3 +32.5, Fe +151 meV. In such a sum each counts as positive where it favours this order. The model fades them out between 12 and 24 Å, and each sum is of the faded ones, though the chief couplings are given whole. In the model, parallel spins lie 145 meV per spin above this order, with the structure held.", "Cooled in UppASD, the model ends in a spiral or canted state, 1.2 meV per spin below this order. That gain is 3.8% of the cooled state's energy. In that state the V2–Fe pairs at 2.54 Å that are opposed in this order have a mean cosine of −0.89, and the V1–Fe pairs at 4.89 Å that are opposed in this order have a mean cosine of −0.71.", "In a classical Monte Carlo (UppASD) the cooled state orders at 169 K, against 333 K in mean field. Since that state isn't the collinear order that was calculated, neither of its temperatures is given as a value. Couplings from small turns may not hold so far from the calculated order, so they suggest only that turning some spins would lower it. Moments this small change their size as they turn, which the model leaves out, so the temperatures may be wrong by a factor of two or more. In a ferrimagnet the Curie–Weiss temperature describes only the susceptibility far above the transition, and says little about the transition itself.", "The response is on a k-mesh of 1,000 points, with a smearing of 0.1 eV.", "A metal's distant couplings converge slowly. In our test on 142 metals of up to 16 atoms, by the force theorem, a k-mesh 1.5 times as fine, with the couplings faded out by 36 Å, changed the mean-field temperature by a median 1%. It changed those stiffnesses and magnon speeds that we would give as values by a median 3%, and one in ten by over 14%, and it reversed the order's stability against small turns in 9 of the metals."]}, "run_times": {"this_property": ["r²SCAN single point (8 atoms, 160 k-points, spin-polarised, light settings): 10 s on 4 vCPUs (AMD EPYC).", "r²SCAN single point with exchange couplings (8 atoms, 1,000 k-points, spin-polarised): 38 min on 8 vCPUs (Intel Xeon).", "UppASD, classical Heisenberg Monte Carlo temperature scan with the model's ground state (7 spins and 13,993 couplings per cell, supercells of some thousands of spins): 22 min on 4 vCPUs (AMD EPYC).", "Together these used 6.5 vCPU-hours."]}}